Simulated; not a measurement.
{"formula": "Sc3Pt3Zn2", "space_group": "P6_3/mcm", "property": "optical response and colour of a metal", "method": {"name": "r²SCAN", "program": "dft", "known_error": "In our tests on 21 metals, its reflectance near 633 nm missed the measured one by 4 percentage points in the median, but by 19 to 28 in copper, TiN and AuAl₂, and in an earlier test by 38 in VN."}, "notes": ["The spectrum is that of independent particles, without local fields or spin–orbit coupling. The free electrons' damping isn't calculated, but taken as 0.1 eV. The transitions between bands are smeared by 0.1 eV, and their lifetimes, which would smooth peaks and dips, are left out.", "A reflectance is a flat surface's at normal incidence, and the colour is that of its mirror reflection in daylight. They and ε are means over polarisations. The film is free-standing and has that mean ε, and the sunlight is AM1.5G. The sphere is far smaller than the wavelength, and a value for a range is a mean over photon energy. The dip is the lowest clear local minimum from 390 to 750 nm, and its place is only rough.", "The lowest plasmon is taken as the first energy at which ε₁ rises through zero with an ε₂ under 2, or under 5 if that zero is sharp. The strongest peak of energy loss can lie far higher. Over 8 eV ε₁ often grazes zero, so the plasmon can be many eV wide, and another zero could have counted. Its energy hasn't been tested against measurement."], "structure": {"cell": {"a": 7.914, "c": 5.265}, "sites": [["Sc", "6g", 0.2731, 0, 0.25], ["Pt", "6g", 0.6161, 0, 0.25], ["Zn", "4d", "1/3", "2/3", 0]], "relaxed_in": "r²SCAN", "starting_structure": "a calculated one from the Alexandria database"}, "values": {"unscreened_plasma_energy_of_free_electrons_eV": 3.43, "least_unscreened_plasma_energy_over_polarisations_eV": 3.14, "polarisation_of_plasmon_and_onset": "across c", "lowest_plasmon_eV": 12.23, "interband_onset_eV": null, "reflectance_percent": {"450 nm": 43, "550 nm": 55, "633 nm": 60, "650 nm": 62}, "permittivity_at_633_nm": {"ε1": -6.8, "ε2": 15}, "dip_in_reflectance": {"wavelength_nm": 460, "reflectance_percent": 43}, "interband_ε2": {"0.5 eV": 63, "0.75 eV": 54, "1 eV": 47, "1.25 eV": 44, "1.5 eV": 32, "2 eV": 15, "3 eV": 13, "5 eV": 9.0}, "plasmonic_quality_−ε1/ε2_at_633_nm": 0.46, "colour_CIELAB": {"L*": 79, "a*": 2, "b*": 11, "C*": 11}, "sunlight_absorbed_by_an_opaque_piece_percent": 38, "daylight_through_a_10_nm_film_percent": 31, "width_of_hyperbolic_range_eV": 0.0, "absorption_of_a_small_sphere_in_water_um2_per_um3": {"400 to 700 nm": 20, "700 to 1350 nm": 3.7}, "mean_interband_ε2_from_800_to_2500_nm": 48}, "ground_state": {"method": "r²SCAN", "program": "dft", "energy_above_hull_meV_per_atom": 87, "magnetic_order": "none"}, "notes_on_the_results": {"notes": ["The free electrons' plasma energy is 3.43 eV (3.6 across c and 3.1 along c). The plasmon is given for light polarised across c, where the crystal conducts best. That polarisation's ε₁ first rises through zero at 2.53 eV, but with an ε₂ of 9.2 that is too damped to count as a plasmon. The lowest zero that is sharp, or has little loss, is the plasmon at 12.23 eV.", "Up to 8 eV, the mean ε₂ of the transitions between bands has a local peak of 13 at 3.0 eV. For light polarised across c, the ε₂ of the transitions between bands is already over 1 at 0.3 eV, the lowest energy that is looked at, so no onset is given. A clear window, in which it stays under 1 just above the plasmon, is looked for only where the plasmon lies under 5 eV.", "At 633 nm, depending on the polarisation, it reflects 61% across c and 59% along c, a contrast of 2 points.", "The absorption of a small sphere of it in water has no strong, clear peak between 0.5 and 5 eV, but rises to 54 μm² per μm³ by 5 eV. The sphere's plasmon needs ε₁ near −3.5 and a small ε₂.", "From 0.59 eV to 1.30 eV, ε₁ is negative for one polarisation and positive for another, and that is the widest of several such stretches. But to count as hyperbolic it has to be larger in size than ε₂ in both, and no such range is 0.05 eV wide. Within that stretch it comes nearest at 1.08 eV, where ε is −19 + 44i across c and 28 + 52i along c."]}, "run_times": {"this_property": ["r²SCAN single point with independent-particle optics (16 atoms, 288 k-points, 257 bands, k·p interpolation between the k-points): 4.6 min on 4 vCPUs (Intel Xeon)."]}}